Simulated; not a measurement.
{"material": "KSbO₃/Sr₀.₅Pb₀.₅TiO₃ on KSbO₃(001)", "family": "junctions of perovskite oxides", "design": {"substrate": "KSbO3", "face": "001", "first": "KSbO3", "second": "Sr0.5Pb0.5TiO3"}, "method": "PAW at 520 eV. Each layer is relaxed in r²SCAN as a strained bulk crystal. Its band edges are those of a dielectric-dependent hybrid, which is PBE0 with its share of exact exchange set once to the inverse of the layer's electronic permittivity in r²SCAN. r²SCAN adds the shifts from a finer k-mesh and from spin–orbit coupling. The potentials at the atoms of an r²SCAN superlattice line up the two layers, whose middles are held while the interfaces relax, and the barriers are the mean of its two interfaces'.", "check_against_measurements": {"summary": "The barrier for holes was compared with five measured junctions (Schafranek et al., 2011; Treske et al., 2015; Baniecki et al., 2017; Kim et al., 2019; Hoffmann et al., 2026), which are too few for a verdict. Two of the five are photoemission values that their authors think 0.3 and 0.4 eV too small, and two more junctions were left out since laboratories disagree. Its mean error was 0.58 eV in a value, more than the measured values' mean size of 0.34 eV, and 0.43 eV in a change between two junctions, which beats predicting no change (0.73 eV) only through one of the five. Two barriers calculated as 1.1 eV were measured as 0.16 and 0.30 eV, and one calculated as −0.54 eV as 0.15 eV. HSE06, which hadn't been chosen beforehand, did better on the same five, with 0.37 eV in a value and 0.16 eV in a change. The barrier for electrons did worse than predicting no change, with a mean error of 1.2 eV on six junctions, whose values were derived from valence offsets and gaps, or from tunnelling fits that their authors call underestimates (Kim et al., 2017 and 2019; Cho et al., 2021). Alloys and the gaps are unchecked.", "properties": {"barrier for holes": {"bar": "missed, with too few cases, an error in a change of 0.43 eV, against a bar of 0.35 and 0.73 for predicting no change, and an error in a value of 0.58 eV, against a bar of 0.17", "least_change_taken_as_resolved": "0.75 eV"}}, "failed": {"barrier for electrons": "an error in a change of 0.83 eV, against a bar of 0.13 and 0.27 for predicting no change"}}, "no_result": "A layer has next to no gap in r²SCAN, so it has no permittivity to set the hybrid by.", "run_times": ["r²SCAN relaxation of a strained layer in the DFT code, 4 runs (20 atoms): 29 to 122 s each on 16 vCPUs (AMD EPYC, Intel Xeon).", "r²SCAN bands and permittivity of a strained layer in the DFT code, with no result: 6 s on 16 vCPUs (AMD EPYC).", "r²SCAN bands and permittivity of a strained layer in the DFT code (20 atoms): 82 s on 16 vCPUs (AMD EPYC).", "r²SCAN relaxation of the superlattice (120 atoms): 339 s on 16 vCPUs (AMD EPYC)."]}